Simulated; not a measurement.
{"formula": "Sr3In3Ga2", "space_group": "Cmcm", "property": "relaxed structure and formation energy", "method": {"name": "r²SCAN", "program": "dft", "known_error": "On alloys and other crystals with few anions or none in our tests, it missed measured formation enthalpies by 0.05 eV per atom and volumes by 1.5% on average. Its competing phases and elements may have used any of our builds. Put on one zero, their energies agreed within 0.13 meV per atom in nine of ten, but about one magnetic run in fifty ended in another state."}, "notes": ["A learned potential took the relaxation's first steps, and DFT finished it. No distortion of lower symmetry was looked for, except any that an order of spins or orbitals brings, so the crystal may be unstable against one.", "The hull is built from a list of measured and predicted phases of these elements, in the same method. Most of those were relaxed by a learned potential and then loosely by DFT, which in a few left the potential's cell as it was.", "The states at the Fermi level are averaged over about 0.1 eV.", "A label such as Sr1 counts that element's sites, in the structure's order.", "The formation energy is relative to fcc Sr (ferromagnetic in r²SCAN, unlike the real metal; the moments lower that metal by about 8 meV per Sr atom), tetragonal In and α-Ga.", "Our list of phases has no other structure of this formula, so none was compared.", "The relaxed crystal is itself among the listed phases, one from the Materials Project."], "structure": {"cell": {"a": 4.798, "b": 11.684, "c": 16.451}, "sites": [["Sr", "4c", 0, 0.134, 0.25], ["Sr", "8f", 0, 0.4148, 0.1086], ["In", "4c", 0, 0.8391, 0.25], ["In", "8f", 0, 0.1267, 0.0335], ["Ga", "8f", 0, 0.2887, 0.6027]], "relaxed_in": "r²SCAN", "before_relaxation": {"source": "a calculated one from the Materials Project", "space_group": "Cmcm", "cell": {"a": 4.921, "b": 11.802, "c": 16.402}, "sites": [["Sr", "4c", 0, 0.1304, 0.25], ["Sr", "8f", 0, 0.4121, 0.1093], ["In", "4c", 0, 0.838, 0.25], ["In", "8f", 0, 0.1207, 0.035], ["Ga", "8f", 0, 0.2925, 0.5997]]}}, "values": {"formation_energy_eV_per_atom": -0.572, "energy_above_hull_meV_per_atom": 28, "cohesive_energy_eV_per_atom": 2.85, "band_gap_eV": 0.0, "states_at_fermi_level_per_eV_per_atom": 0.25, "unenhanced_sommerfeld_coefficient_mJ_per_K2_per_mol_of_atoms": 0.6, "density_g_per_cm3": 5.38, "volume_Å3_per_atom": 28.82, "magnetic_order": "none", "dimensions_of_bonding": 3, "is_polar": false, "nearest_neighbours_Å": {"In–Ga": 2.83, "Sr–Ga": 3.38, "Sr–In": 3.38}, "neighbours": {"Sr1": "5 In (2 at 3.39, 1 at 3.45 and 2 at 3.56 Å), 4 Ga at 3.53 Å and 6 Sr (2 at 4.02 and 4 at 4.21 Å)", "Sr2": "4 Ga (2 at 3.38, 1 at 3.47 and 1 at 3.78 Å), 7 In at 3.38 to 3.66 Å and 4 Sr (1 at 4.02, 1 at 4.09 and 2 at 4.21 Å)", "In1": "2 Ga at 2.85 Å (117° apart) and 7 Sr (2 at 3.39, 1 at 3.45 and 4 at 3.46 Å)", "In2": "3 Ga (2 at 2.83 and 1 at 2.93 Å), 1 In at 3.16 Å and 6 Sr at 3.38 to 3.66 Å", "Ga": "4 In (2 at 2.83, 1 at 2.85 and 1 at 2.93 Å) and 6 Sr at 3.38 to 3.78 Å"}, "lowest_mixture_of_other_formulas": [{"formula": "SrGa2", "space_group": "P6/mmm", "share_of_atoms": 0.375, "formation_energy_eV_per_atom": -0.602, "structure_is_from": "the Materials Project"}, {"formula": "SrIn2", "space_group": "P6_3/mmc", "share_of_atoms": 0.375, "formation_energy_eV_per_atom": -0.621, "structure_is_from": "the Materials Project"}, {"formula": "SrIn", "space_group": "Fdd2", "share_of_atoms": 0.25, "formation_energy_eV_per_atom": -0.564, "structure_is_from": "the Materials Project"}], "energy_above_that_mixture_meV_per_atom": 28}, "notes_on_the_results": {"notes": ["No moments survive from a start with parallel spins.", "Its electrons could fill whole bands, but these overlap the next by at least 1.52 eV."]}, "run_times": {"relaxation_and_ground_state": ["The learned potential PET-MAD, first guess at the structure, which DFT may not use (16 atoms): 13 s on 4 vCPUs (AMD EPYC).", "r²SCAN single point, 4 runs (16 atoms): from 26 s (96 k-points, light settings) to 58 s (216 k-points) on 4 vCPUs (Intel Xeon), summing to 2.7 min.", "r²SCAN relaxation (16 atoms, 96 k-points, 5 steps): 54 s on 4 vCPUs (Intel Xeon 6975P-C).", "r²SCAN single point with band energies (16 atoms, 120 k-points, bands at 112 k-points): 36 s on 16 vCPUs (Intel Xeon).", "Together these used 25 vCPU-minutes."]}}